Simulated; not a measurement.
{"formula": "LiGaTeS", "space_group": "Cc", "property": "refractive index and optical absorption", "method": {"name": "r²SCAN by independent particles, moved to HSE06's gap, without excitons, local fields, phonons or spin–orbit coupling", "program": "dft", "known_error": "In our tests on 54 crystals with direct gaps over 1.2 eV, it missed the refractive index measured below the gap by 3% on average, while Abbe numbers were about a quarter too high, and absorption near the edge was often only half the measured."}, "notes": ["If p, d or f levels of Te form a band edge, spin–orbit coupling mixes them, which can shrink the spread between polarisations.", "The onsets share the error of HSE06's gap. In our tests on 150 semiconductors to which it gave 1 to 4 eV, HSE06 missed the measured gap by 0.3 eV on average, and was up to about 1 eV too narrow in ionic ones.", "Coordinates of k are in the reciprocal axes of the conventional cell.", "The remaining notes are on the crystal's structure and ground state.", "The gap in r²SCAN is typically 20 to 30% too narrow, by our tests."], "caution": "Some of these results are doubtful; see the notes after them.", "structure": {"cell": {"a": 8.449, "b": 8.488, "c": 6.778, "beta": 125.78}, "sites": [["Li", "4a", 0, 0.1543, 0], ["Ga", "4a", 0.0455, 0.3896, 0.4993], ["Te", "4a", 0.166, 0.1296, 0.7499], ["S", "4a", 0.1469, 0.3914, 0.2484]], "relaxed_in": "r²SCAN", "starting_structure": "a calculated one from the Open Quantum Materials Database"}, "values": {"refractive_index_at_long_wavelengths": 2.43, "electronic_permittivity": 5.89, "refractive_index_at_589_nm": 2.61, "refractive_index_at_589_nm_by_polarisation": {"at 23° from a": 2.56, "along b": 2.6, "at 59° from c": 2.66}, "birefringence_at_long_wavelengths": 0.072, "birefringence_at_589_nm": 0.103, "abbe_number": 9.5, "onset_of_direct_absorption_at_1_per_μm_eV": 3.06, "onset_above_band_gap_eV": 0.02, "onset_of_direct_absorption_at_10_per_μm_eV": 3.34, "direct_absorption_at_589_nm_per_μm": 0, "efficiency_of_an_ideal_solar_cell_0.5_μm_thick_by_direct_absorption_percent": 3.8}, "ground_state": {"method": "r²SCAN", "program": "dft", "energy_above_hull_meV_per_atom": 28, "magnetic_order": "none"}, "notes_on_the_results": {"notes": ["Every transition is moved up by 0.45 eV, which makes the least direct gap 3.04 eV, as in HSE06. That is also its band gap.", "The transition across r²SCAN's least direct gap, at the zone-boundary point k = (0, 1, 0), is allowed: its Kane energy 2|p|²/m is 1.90 eV, as a mean over polarisations.", "Some polarisation reaches 1 per μm at 3.04 eV, and at 3.30 eV all of them do, a spread of 0.26 eV. The first polarisation lies at 25° from c and the last along b, 90° apart.", "Up to 10 eV, the mean ε₂, smoothed by 0.1 eV, has peaks of 6.5 at 3.9 eV and 8.9 at 6.4 eV.", "Sunlight (AM1.5G) offers 1.6 mA/cm² above the band gap of 3.04 eV, of which a film 500 nm thick on a mirror, with no reflection at its front, absorbs 1.5. With only the radiative loss of a perfect absorber with that gap, a film's efficiency would be 3.8%.", "Spin–orbit coupling, which is left out, narrows the least direct gap by 0.11 eV, and may move the onsets by as much."]}, "run_times": {"this_property": ["HSE06 single point with band energies (8 atoms, 48 k-points, bands at 5 k-points): 19 s on 16 vCPUs (Intel Xeon).", "r²SCAN single point with independent-particle optics (8 atoms, 80 k-points, 75 bands, k·p interpolation between the k-points): 59 s on 4 vCPUs (Intel Xeon).", "r²SCAN single point with independent-particle optics (8 atoms, 80 k-points, 1 k-point for the optics, 17 empty bands): 20 s on 4 vCPUs (Intel Xeon).", "Together these used 10 vCPU-minutes."]}}